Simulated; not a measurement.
{"formula": "Sr6Cu(CN2)2N3", "space_group": "P2_1/c", "property": "Seebeck coefficient against doping and temperature", "of": {"carriers": "holes"}, "method": {"name": "Boltzmann equation at a constant relaxation time, on r²SCAN's bands with spin–orbit coupling", "program": "The DFT code and BoltzTraP2 26.3.1", "known_error": "In our only tests with gaps over 1 eV in r²SCAN, on three oxides and TiCoSb, whose gaps reach 2.2 eV, it fell short of all 14 measured coefficients, typically by a third. Our checks add no k-points between the lines that a note describes, so a value can occasionally be off by several times what they show, above all where many bands cross near an edge, as in a supercell."}, "notes": ["Each mass is that of one parabolic band with as many holes and the same conductivity or Seebeck coefficient.", "While one sign of carrier conducts, the coefficient depends on how the relaxation time changes with energy, and not on its length. The second set of values has scattering in proportion to the density of states, which in doped crystals missed measurements by more, nearly always falling short, and sometimes had the wrong sign.", "Doping only moves the Fermi level in the static crystal's bands, which is crude at 10²¹ per cm³. Phonon drag and polarons are left out, and whether the crystal can be so doped or so heated isn't calculated.", "The remaining notes are on the crystal's structure and ground state.", "The gap in r²SCAN is typically 20 to 30% too narrow, by our tests."], "caution": "Some of these results are doubtful; see the notes after them.", "structure": {"cell": {"a": 3.847, "b": 9.885, "c": 14.662, "beta": 92.04}, "sites": [["Sr", "4e", 0.0075, 0.0723, 0.6092], ["Sr", "4e", 0.467, 0.2458, 0.4446], ["Sr", "4e", 0.4683, 0.1022, 0.1666], ["Cu", "2a", 0, 0, 0], ["C", "4e", 0.1703, 0.7282, 0.7165], ["N", "2d", 0.5, 0, 0.5], ["N", "4e", 0.0142, 0.6683, 0.1924], ["N", "4e", 0.021, 0.6706, 0.4445], ["N", "4e", 0.3554, 0.6327, 0.7416]], "relaxed_in": "r²SCAN", "starting_structure": "a calculated one from the Open Quantum Materials Database"}, "values": {"net_doping_per_cm3": [1e+18, 1e+19, 1e+20, 1e+21], "seebeck_coefficient_microvolt_per_K": {"300 K": [771, 572, 374, 171], "600 K": [794, 595, 396, 192], "900 K": [719, 612, 414, 212]}, "seebeck_coefficient_with_scattering_by_density_of_states_microvolt_per_K": {"300 K": [784, 586, 388, 190], "600 K": [808, 609, 410, 206], "900 K": [287, 622, 430, 229]}, "seebeck_coefficient_by_axis_microvolt_per_K": {"best conducting": {"300 K": [778, 580, 381, 177], "600 K": [794, 596, 396, 191], "900 K": [743, 606, 408, 204]}, "second": {"300 K": [728, 530, 330, 124], "600 K": [792, 593, 395, 202], "900 K": [561, 650, 456, 264]}, "third": {"300 K": [698, 500, 301, 97], "600 K": [null, null, null, null], "900 K": [null, null, null, null]}}, "conductivity_over_relaxation_time_1e18_per_ohm_m_s": {"300 K": [0.0028, 0.028, 0.28, 2.7], "600 K": [0.0021, 0.021, 0.21, 2.0], "900 K": [0.0018, 0.017, 0.17, 1.6]}, "conductivity_over_relaxation_time_by_axis_1e18_per_ohm_m_s": {"best conducting": {"300 K": [0.0074, 0.074, 0.73, 7.1], "600 K": [0.0057, 0.057, 0.57, 5.4], "900 K": [0.0047, 0.045, 0.45, 4.2]}, "second": {"300 K": [0.00096, 0.0096, 0.094, 0.76], "600 K": [0.00057, 0.0057, 0.056, 0.5], "900 K": [0.00059, 0.005, 0.05, 0.48]}, "third": {"300 K": [0.00019, 0.0019, 0.018, 0.13], "600 K": [null, null, null, null], "900 K": [null, null, null, null]}}, "undoped_seebeck_coefficient_microvolt_per_K": {"900 K": -789}, "undoped_seebeck_coefficient_with_scattering_by_density_of_states_microvolt_per_K": {"900 K": -855}, "undoped_seebeck_coefficient_by_axis_microvolt_per_K": {"best conducting": {"900 K": -724}, "second": {"900 K": -885}, "third": {"900 K": -916}}, "undoped_conductivity_over_relaxation_time_1e18_per_ohm_m_s": {"900 K": 0.0014}, "undoped_conductivity_over_relaxation_time_by_axis_1e18_per_ohm_m_s": {"best conducting": {"900 K": 0.0026}, "second": {"900 K": 0.0014}, "third": {"900 K": 0.0003}}, "undoped_carriers_of_each_sign_per_cm3": {"900 K": 6.3e+16}, "fermi_level_below_the_valence_band_top_eV": {"300 K": [-0.18, -0.12, -0.06, 0.0], "600 K": [-0.4, -0.28, -0.17, -0.04], "900 K": [-0.63, -0.46, -0.28, -0.09]}, "conductivity_mass_in_electron_masses": {"300 K": [9.9, 9.9, 10, 11], "600 K": [13, 13, 13, 14], "900 K": [17, 17, 17, 18]}, "seebeck_mass_in_electron_masses": {"300 K": [8.6, 8.6, 8.5, 7.4], "600 K": [5.1, 5.1, 5.1, 4.5], "900 K": [3.9, 3.9, 3.9, 3.5]}, "highest_power_factor_over_relaxation_time_1e10_W_per_m_K2_s": {"300 K": 7.9, "600 K": 7.3, "900 K": 7.1}, "doping_at_that_power_factor_per_cm3": {"300 K": 8e+20, "600 K": 9e+20, "900 K": 1e+21}, "seebeck_coefficient_at_that_power_factor_microvolt_per_K": {"300 K": 188, "600 K": 199, "900 K": 212}, "gap_of_these_bands_eV": 1.5}, "ground_state": {"method": "r²SCAN", "program": "dft", "energy_above_hull_meV_per_atom": 0, "magnetic_order": "none"}, "notes_on_the_results": {"notes": ["The undoped crystal's own electrons and holes change the coefficient by 10 μV/K or more up to 10¹⁸ per cm³ at 900 K, and the second set's often at heavier doping and lower temperature too. Those values hang on the gap, and on giving electrons and holes the same relaxation time. r²SCAN usually makes a gap too narrow. HSE06 gives these bands a gap of 2.31 eV.", "The holes are so heavy that they may hop rather than move in bands, which the calculation assumes.", "The bands have a gap of 1.50 eV, against a gap of 1.50 eV without spin–orbit coupling.", "The sums count the calculated bands' states within 1.2 eV of the band edges, with BoltzTraP2's limit on the Fermi function's argument (fd._FD_XMAX) set to 60. For the second set, our script finds the mean squared velocity at each energy in bins of 0.005 meV, on up to eight randomly shifted k-meshes.", "BoltzTraP2 interpolated the bands from 570 k-points that symmetry leaves distinct, and misses further points near the edges by about 1 meV. The crystal's lattice planes lie up to 14.7 Å apart, so each k-point near a band edge was put on a line of 16 across the zone, at right angles to those planes. As a check, the sums were repeated with lines of half as many, and with a Fourier series that is smoother from one line to the next, each time with other random shifts. That changes the given tables of Seebeck coefficients and conductivities by 5% or less, with a coefficient's size taken as at least 86 μV/K and at most 500. Any that it changes by over 5%, or doesn't give, is null, as is an axis's coefficient wherever its conductivity is. So is any mass or power factor that rests on one, or itself changes by over 10%, or whose best doping isn't settled.", "The undoped values hang on the gap, and the coefficient above all on the assumption that electrons and holes have the same relaxation time. At 900 K they hold only for a perfect crystal, since a real one's defects can outnumber so few carriers. At 300 and 600 K so few carriers cross the gap that they aren't given.", "The values without an axis are for grains of all orientations side by side. In so low a symmetry the axes are the conductivity's principal ones, which are found anew at each doping and temperature. It can conduct under 5% as well along the third as it does at best, so the coefficient there is of little use.", "The highest power factor is sought among the dopings of 10¹⁷ to 10²¹ per cm³ that give the coefficient the carriers' own sign, and leave the Fermi level within 0.5 eV of the gap. At 900 K it is still rising at one of those limits."]}, "run_times": {"this_property": ["r²SCAN+SOC single point with band energies, 3 runs (32 atoms, 20 k-points): from 60 s (bands at 31 k-points) to 4.0 min (bands at 90 k-points) on 16 vCPUs (Intel Xeon), summing to 6.0 min.", "r²SCAN+SOC single point with band energies, 3 runs (32 atoms, 20 k-points, bands at 153 k-points): 2.7 to 11 min each on 16 vCPUs (Intel Xeon), summing to 19 min.", "BoltzTraP2, band interpolation and Boltzmann transport, 3 runs (32 atoms, 18 bands): from 17 s (290 irreducible k-points) to 27 s (570 irreducible k-points) on 4 vCPUs (AMD EPYC), summing to 69 s.", "Together these used 6.6 vCPU-hours."]}}